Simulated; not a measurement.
{"formula": "LuFeO3", "space_group": "Pnma", "property": "the band gap in LAK, TASK, mTASK or HLE17, semilocal stand-ins for a hybrid", "method": {"name": "a meta-GGA made for gaps, starting from the crystal as relaxed in r²SCAN+U (U = 2.5 eV on Fe)", "program": "VASP 6.6.1", "settings": {"functional": "TASK"}, "run_in": "TASK", "in_general": "Each meta-GGA is self-consistent on the ground state's structure and magnetic order, without spin–orbit coupling. Against measured gaps, our mean signed errors for s–p semiconductors and for insulators over 4.5 eV were: TASK +0.1 and −0.5 eV, mTASK +0.4 and +0.5, LAK −0.2 and −2.4, HLE17 −0.3 and −1.7, and r²SCAN −0.6 and −2.5. All were low for oxides with empty d shells, and TASK averaged −0.7 in oxides and fluorides. VASP gives the levels, and our own scripts find the band edges. Any check in GPAW calls Libxc through a wrapper of our own for LAK and HLE17, and makes some of its PAW files afresh."}, "structure": {"cell": {"a": 5.553, "b": 7.588, "c": 5.204}, "sites": [["Lu", "4c", 0.0717, 0.25, 0.478], ["Fe", "4a", 0, 0, 0], ["O", "4c", 0.4519, 0.25, 0.6244], ["O", "8d", 0.1933, 0.5633, 0.6896]], "relaxed_in": "r²SCAN+U (U = 2.5 eV on Fe)", "starting_structure": "a measured one from the Crystallography Open Database"}, "values": {"band_gap_in_TASK_in_eV": 2.47, "excess_of_the_least_direct_gap_over_the_band_gap_in_TASK_in_eV": 0}, "notes_on_the_results": {"notes": ["Band gap in TASK, by VASP, on the structure and in the magnetic order that r²SCAN+U gave: 2.47 eV, direct, at the zone-boundary point k = (0, 0.5, 0.5). Here k is in the reciprocal axes of the conventional cell.", "Band gap in r²SCAN+U itself, by our DFT code in the ground state: 2.74 eV, direct, at the zone-boundary point k = (0, 0.5, 0.5).", "Moments within atomic spheres in TASK: Fe 3.97 μB (r²SCAN+U has 3.93)."]}, "run_times": {"this_calculation": ["VASP, TASK ground state and band-edge search, including its r²SCAN start (20 atoms, 54 k-points, spin-polarised): 61 min on 16 vCPUs (AMD EPYC)."]}}